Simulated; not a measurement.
{"material": "amorphous Si₃₅In₁₂Te₅₃", "nominal_atomic_percent": {"In": 12.0, "Si": 35.0, "Te": 53.0}, "how_its_cells_were_made": "A learned potential (a NEP) cooled 6 melts of about 100 atoms (starting temperature 1200 K) at 0.7 K/ps, under 0.3 GPa, and another, PET-MAD, annealed them. VASP, in r²SCAN+rVV10 without spin, then relaxed each glass's atoms and volume at 0 K. The melts were cooled under a load, which was chosen to bring six trial glasses near their measured densities. So fast a quench leaves more disorder than a real glass has, and the composition may really crystallise or unmix.", "cell": "Number 6 of 6. One cell's values scatter about the glass's.", "atoms_in_the_cell": {"In": 12, "Si": 35, "Te": 53}, "structure": {"method": "A learned potential's quench, last relaxed in r²SCAN+rVV10 by our DFT code.", "cubic_cell_side_angstrom": 14.833, "positions_angstrom": {"In": [[12.45, 12.44, 10.58], [1.17, 0.96, 7.82], [7.35, 2.94, 13.18], [7.78, 5.05, 1.72], [11.05, 1.0, 9.05], [3.51, 1.81, 9.88], [13.93, 1.24, 3.88], [11.44, 13.68, 1.77], [6.0, 14.43, 7.11], [6.85, 1.95, 8.69], [4.2, 4.49, 4.23], [11.12, 3.52, 0.84]], "Si": [[1.22, 7.22, 14.2], [11.65, 7.59, 5.92], [10.33, 7.0, 4.03], [9.53, 4.85, 7.49], [14.59, 7.13, 3.76], [8.1, 7.59, 4.69], [3.35, 4.18, 14.33], [4.37, 11.55, 13.44], [9.24, 5.13, 9.79], [3.99, 9.15, 9.25], [14.2, 0.76, 14.3], [10.35, 14.83, 13.02], [4.56, 7.69, 12.74], [13.63, 8.02, 1.76], [2.21, 10.94, 12.88], [12.52, 5.67, 9.43], [11.68, 11.48, 6.46], [7.41, 9.74, 5.49], [9.76, 12.55, 13.18], [5.15, 9.48, 14.19], [11.76, 5.64, 7.19], [4.4, 13.24, 0.28], [1.55, 0.85, 13.28], [7.55, 12.05, 13.7], [1.58, 7.11, 6.77], [1.75, 9.44, 14.73], [0.62, 12.62, 13.17], [13.46, 4.33, 6.23], [13.64, 8.63, 5.32], [0.64, 5.02, 7.18], [3.69, 0.48, 14.23], [4.05, 2.34, 0.79], [3.11, 0.09, 3.8], [9.9, 12.76, 5.62], [4.99, 10.62, 7.69]], "Te": [[6.52, 2.48, 1.39], [3.08, 12.81, 2.39], [8.87, 1.17, 11.39], [13.54, 6.97, 14.3], [9.23, 2.4, 7.04], [4.08, 12.87, 8.36], [11.03, 11.44, 0.19], [9.4, 7.52, 10.66], [3.63, 6.87, 8.22], [3.76, 9.32, 1.44], [8.58, 11.42, 3.97], [11.06, 8.26, 1.99], [9.83, 11.59, 10.88], [7.63, 9.6, 14.51], [2.26, 6.89, 11.94], [5.91, 8.26, 10.69], [10.65, 9.36, 7.42], [2.04, 10.33, 10.36], [6.48, 7.26, 2.78], [14.22, 14.05, 1.42], [2.07, 5.59, 1.12], [1.48, 14.23, 11.21], [13.82, 10.83, 12.29], [13.24, 1.95, 6.96], [11.24, 3.84, 10.67], [6.85, 13.51, 0.81], [14.78, 10.27, 1.47], [9.27, 5.04, 14.11], [2.23, 7.38, 4.31], [13.1, 10.96, 4.45], [1.21, 14.15, 5.23], [4.88, 10.05, 5.23], [6.03, 12.27, 11.7], [0.11, 9.02, 7.46], [6.9, 4.31, 10.35], [5.29, 1.04, 12.39], [1.89, 3.29, 12.42], [12.17, 7.77, 10.75], [10.02, 4.42, 3.48], [12.74, 0.24, 12.11], [5.34, 0.9, 4.71], [5.46, 5.55, 13.85], [0.1, 5.0, 9.66], [2.52, 3.46, 6.69], [7.44, 10.06, 7.99], [8.7, 13.66, 7.62], [10.95, 14.68, 4.33], [13.73, 3.21, 14.8], [9.89, 0.91, 0.5], [13.29, 12.79, 7.94], [7.45, 5.9, 6.46], [2.32, 2.25, 2.63], [13.85, 4.68, 3.72]]}}, "density": {"method": "The volume that VASP's r²SCAN+rVV10 gave after the learned potential's quench.", "known_error": "It was about 4% under the measured density in 32 chalcogenide glasses and films.", "g_per_cm3": 4.64}, "thermal_conductivity": {"method": "Calculated by the harmonic theory of Allen and Feldman, in r²SCAN+rVV10 without spin, by our plane-wave PAW DFT code. That relaxed the cell's atoms again at its volume, to 0.003 eV/Å, and found its force constants by perturbation theory, at 300 eV and Γ. They were interpolated to 4×4×4 wavevectors. The long-ranged forces of the Born charges are left out in this cell, where the filled and empty levels at that k-point, which may be a defect's, lie within 0.5 eV, and the levels there are smeared by 0.05 eV. A mode's diffusivity sums its couplings to the others by the heat flux, and we gave that sum's delta function a Gaussian's standard deviation of 0.36 meV, which is four spacings of the lower half of the modes. The modes have Bose–Einstein statistics, and the structure is frozen at every temperature. Anharmonicity, the long free paths of sound waves, any electrons' heat and a film's interfaces are left out.", "known_error": "It usually reads low, and it failed its check on changes. For about 35 chalcogenide glasses and films at room temperature, it gave a median of about 0.75 of the measured value, and 0.6 to 1.15 for eight in ten. Most bulk selenides read about 0.7, as did Ge₂Sb₂Te₅, the best-measured film, while one laboratory's films and two Te-rich glasses mostly read high. It followed the changes among bulk Ge–Ga–Se glasses, but among like tellurides it did worse than assuming none. Other temperatures are unchecked, and many such glasses soften or crystallise below 600 K.", "at_300_k_w_per_m_k": 0.133, "along_x_y_and_z_at_300_k_w_per_m_k": [0.139, 0.131, 0.129], "by_temperature_w_per_m_k": {"100 K": 0.122, "150 K": 0.128, "200 K": 0.13, "250 K": 0.132, "300 K": 0.133, "400 K": 0.134, "500 K": 0.134, "600 K": 0.134}}, "run_times": ["r²SCAN+rVV10 relaxation, perturbation theory and Allen–Feldman sums in our DFT code (100 atoms): 819 s on 16 vCPUs (AMD EPYC)."]}